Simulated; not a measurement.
{"formula": "TiRhSn", "space_group": "Cm", "property": "Raman spectrum", "method": {"name": "harmonic modes at Γ, from force constants, Born charges and Raman tensors by perturbation theory in r²SCAN, with Placzek's formula for a powder's areas at 532 nm and 300 K, off resonance", "program": "The DFT code, with our own scripts for the modes, their symmetries and their areas", "known_error": "In our tests on 40 insulators, half of 110 measured Raman lines were met within 1.4%, and nine in ten within 7%; the line of largest area was the one that is measured strongest in 8 of 10 crystals (whose spectra we took from memory), and no efficiency was set against a measured one."}, "notes": ["Strongest means of largest area. Widths aren't calculated, and a narrow line may stand taller.", "Stability away from Γ wasn't calculated.", "The values leave out spin–orbit coupling.", "The remaining notes are on the crystal's structure and ground state.", "In an intermetallic compound, boride, carbide or silicide of a transition metal, the gap in r²SCAN can be too wide as well as too narrow."], "caution": "Some of these results are doubtful; see the notes after them.", "structure": {"cell": {"a": 7.623, "b": 4.558, "c": 7.379, "beta": 120.02}, "sites": [["Ti", "2a", 0, 0, 0], ["Ti", "2a", 0.0903, 0, 0.5103], ["Rh", "2a", 0.2863, 0, 0.9127], ["Rh", "2a", 0.3385, 0, 0.3526], ["Sn", "2a", 0.5549, 0, 0.7695], ["Sn", "2a", 0.6439, 0, 0.2819]], "relaxed_in": "r²SCAN", "starting_structure": "a calculated one from the Alexandria database"}, "values": {"lines_allowed_by_symmetry": 15, "strongest_line_cm-1": 94, "strongest_line_percent_of_area": 29, "strongest_line_efficiency_1e-9_per_cm_per_sr": 14000, "total_efficiency_1e-9_per_cm_per_sr": 49000, "lines": [{"frequency_cm-1": 94, "symmetry": "A′", "area_percent_of_strongest": 100, "kinetic_energy_and_motion": "Sn 53%, Rh 36%"}, {"frequency_cm-1": 102, "symmetry": "A″", "area_percent_of_strongest": "<1", "kinetic_energy_and_motion": "Rh 56%, Sn 43%"}, {"frequency_cm-1": 141, "symmetry": "A′", "area_percent_of_strongest": 33, "kinetic_energy_and_motion": "Sn 79%, Rh 20%"}, {"frequency_cm-1": 161, "symmetry": "A′", "area_percent_of_strongest": 33, "kinetic_energy_and_motion": "Rh 62%, Sn 34%"}, {"frequency_cm-1": 179, "symmetry": "A″", "area_percent_of_strongest": 2, "kinetic_energy_and_motion": "Rh 48%, Sn 47%"}, {"frequency_cm-1": 182, "symmetry": "A′", "area_percent_of_strongest": 5, "kinetic_energy_and_motion": "Sn 50%, Rh 32%, Ti 18%"}, {"frequency_cm-1": 197, "symmetry": "A′", "area_percent_of_strongest": 29, "kinetic_energy_and_motion": "Rh 61%, Sn 32%"}, {"frequency_cm-1": 206, "symmetry": "A′", "area_percent_of_strongest": 10, "kinetic_energy_and_motion": "Rh 48%, Ti 40%"}, {"frequency_cm-1": 206, "symmetry": "A″", "area_percent_of_strongest": 10, "kinetic_energy_and_motion": "Ti 85%"}, {"frequency_cm-1": 213, "symmetry": "A″", "area_percent_of_strongest": 12, "kinetic_energy_and_motion": "Rh 40%, Ti 32%, Sn 28%"}, {"frequency_cm-1": 219, "symmetry": "A′", "area_percent_of_strongest": 27, "kinetic_energy_and_motion": "Sn 41%, Ti 40%, Rh 18%"}, {"frequency_cm-1": 224, "symmetry": "A′", "area_percent_of_strongest": 26, "kinetic_energy_and_motion": "Ti 76%, Rh 20%"}, {"frequency_cm-1": 239, "symmetry": "A′", "area_percent_of_strongest": 16, "kinetic_energy_and_motion": "Ti 77%, Rh 20%"}, {"frequency_cm-1": 252, "symmetry": "A″", "area_percent_of_strongest": 18, "kinetic_energy_and_motion": "Ti 59%, Sn 33%"}, {"frequency_cm-1": 260, "symmetry": "A′", "area_percent_of_strongest": 19, "kinetic_energy_and_motion": "Ti 89%"}], "optical_modes_by_where_symmetry_allows_them": {"Raman and infrared": "10A′ + 5A″"}, "mean_electronic_permittivity": 25.06}, "ground_state": {"method": "r²SCAN", "program": "dft", "energy_above_hull_meV_per_atom": 9, "magnetic_order": "none"}, "notes_on_the_results": {"notes": ["In the vibration at 94 cm⁻¹, with the largest move of an atom taken as 0.1 Å, the first-order changes of length include −0.02 to +0.07 Å for Ti–Rh (2.57 to 2.83 Å long, and changing most at 2.59) and −0.01 to +0.04 Å for Rh–Sn (2.63 to 2.75 Å long, and changing most at 2.72).", "For the three strongest lines, the sites with at least 15% of the kinetic energy are: Sn2 (32%), Sn1 (21%), Rh2 (19%) and Rh1 (16%) in the A′ line at 94 cm⁻¹; Rh1 (58%) and Sn1 (20%) in the A′ line at 161 cm⁻¹; Sn2 (53%), Sn1 (27%) and Rh2 (17%) in the A′ line at 141 cm⁻¹. An element's sites are numbered in the structure's order.", "With a least direct gap of only 0.75 eV in r²SCAN, the Raman strengths are rough, and in our test a gap of 1.2 eV gave ZnO the wrong strongest line. They grow fast as a gap narrows, so any error in the gap shows in them, and a laser of 2.33 eV that is near the real gap, or above it, gives other strengths, by resonance.", "Polar modes are given at their transverse frequencies, with only the Raman area that is scattered within about 15 cm⁻¹ of those. Their longitudinal and oblique waves scatter at other frequencies, up to 280 cm⁻¹, and are left out of the lines, the total and the shares.", "The remaining notes are on the crystal's structure and ground state.", "Learned potentials relaxed some other structures of this formula and put them higher, and DFT didn't calculate them, so one may still be lower."]}, "run_times": {"this_property": ["r²SCAN DFPT Γ-point phonons, permittivity and Born charges with their ground state (6 atoms, 375 k-points, further k-points of its own for the field's response): 78 s on 16 vCPUs (AMD EPYC).", "r²SCAN DFPT Raman tensors and χ⁽²⁾ with their ground state (6 atoms, 75 k-points, 847-point k-mesh for the density and further k-points of its own for the field's response): 6.4 min on 16 vCPUs (AMD EPYC).", "Together these used 2.0 vCPU-hours."]}}